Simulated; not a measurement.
{"formula": "CsUNpO6", "space_group": "Imma", "property": "band gap", "method": {"name": "HSE06, without phonons or spin–orbit coupling", "program": "dft", "known_error": "We have no test on such magnets, and in our tests on four magnetic dioxides of actinides HSE06 missed the measured gap by 0.3 eV on average."}, "notes": ["HSE06 with spin–orbit coupling isn't set up here for magnets.", "Spin–orbit coupling, which is left out, splits a partly filled f shell, and may change this gap markedly.", "Coordinates of k are in the reciprocal axes of the conventional cell.", "The remaining notes are on the crystal's structure and ground state.", "A partly filled 5f shell has several states in r²SCAN, and a calculation can end in one that is up to 0.1 eV per atom above the lowest, with another gap and another ranking of the magnetic orders.", "The ground state's moments on neptunium are the spins alone, without the orbital moments that spin–orbit coupling brings. The real moments on neptunium, and their order, may be quite different, or they may vanish.", "r²SCAN puts the filled 5f levels of neptunium too high and the empty ones too low, so the real gap may be much wider than r²SCAN's, as it was by 1.5 to 2 eV in our tests of three dioxides.", "The ground state's two gaps alone don't show whether spin–orbit coupling has inverted the bands.", "r²SCAN can choose the wrong magnetic order, or give one to a crystal that really has none."], "structure": {"cell": {"a": 7.785, "b": 7.949, "c": 11.241}, "sites": [["Cs", "4e", 0, 0.25, 0.6204], ["U", "4a", 0, 0, 0], ["Np", "4c", 0.25, 0.25, 0.25], ["O", "4e", 0, 0.25, 0.3181], ["O", "4e", 0, 0.25, 0.9359], ["O", "16j", 0.1885, 0.0578, 0.122]], "relaxed_in": "r²SCAN", "starting_structure": "a calculated one from the Alexandria database"}, "values": {"band_gap_eV": 2.88, "gap_type": "indirect", "valence_top_at": "zone-boundary point k = (0.5, 0, 0.5)", "conduction_bottom_at": "Γ", "least_direct_gap_eV": 2.97, "least_direct_gap_at": "Γ", "band_gap_with_spin_orbit_eV": null}, "ground_state": {"method": "r²SCAN", "program": "dft", "energy_above_hull_meV_per_atom": 22, "band_gap_eV": 0.72, "band_gap_with_spin_orbit_eV": 0.44, "magnetic_order": "antiferromagnetic"}, "notes_on_the_results": {"notes": ["The remaining notes are on the crystal's structure and ground state.", "A run with spin–orbit coupling can settle in several states, so it was started both afresh and from the saved density of a run without the coupling. The start from the density gives the values with the coupling, since it ended 84 meV per Np atom below the fresh start, which had a gap of 0.12 eV. These starts can't rule out a still lower state. Each run that read the density was on the DFT code, and its time includes a repeat of the run that saved it."]}, "run_times": {"this_property": ["HSE06 single point with band energies, 2 runs (18 atoms, 3×3×3 k-mesh, spin-polarised): 4.8 min (bands at 6 k-points) and 6.0 min (bands at 5 k-points) on 16 vCPUs.", "PBEsol+U single point, 2 runs (18 atoms, 2×2×2 k-mesh, spin-polarised): 23 to 27 s each on 4 vCPUs.", "PBEsol+U search for the lowest filling of the orbitals (18 atoms, 2×2×2 k-mesh, spin-polarised, light settings): 2.2 min on 4 vCPUs (Intel Xeon).", "Together these used 3.1 vCPU-hours."]}}